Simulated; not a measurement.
{"series": "Decomposition of Al(CH3CH(CH2)CH3)(L)2 in the gas", "what_changes": "the ligand L", "about": "These values are gathered from the members' own records, and the series may have further members that aren't given here. A pair of members is compared in the methods that have both. The methods disagree on it if two put it in opposite orders, each by more than any stated margin, and it's otherwise too close to tell if one is within that margin. Signs are counted likewise. A percentage is null where the mean size is within the margin. Agreement between methods doesn't show that they're right.", "quantities": [{"quantity": "log10 of the forward rate per second of the first step of decomposition, or of a ceiling on it, at 300 °C", "methods_and_checks": ["Single points in Gaussian bases in the DFT code, on PBE0-D3(BJ) structures, for the single steps that a search with the learned potential OrbMol-v2 found likeliest. Saddles have transition-state theory's rates, and bonds that break without one a ceiling, from rejoining at every collision. The rates are for 10 Pa of the vapour in 100 Pa of N2, and are forward ones alone, so less is lost where the products rejoin. Surfaces, chains and routes of several steps aren't counted, and can be far faster. Against 5 measured rates of silanes' and aluminium alkyls' eliminations at high pressure, the rates were off by a mean factor of 18.1 in ωB97M-V, 19.8 in PBE0-D3(BJ) and 86.0 in r²SCAN-D4. As free-energy barriers, in ωB97M-V, 8 differences between them of over 0.2 eV (0.68 on average) were 29% off, and 100% had the right sign. So ωB97M-V missed our pass mark (tenfold, with differences under 50% off and 85% right in sign). No transition metal's rate was checked, nor the slowing at low pressure."], "members": [{"member": "Al(CH3CH(CH2)CH3)Br2", "note": "In ωB97M-V at 300 °C the fastest is Al(CH3CH(CH2)CH3)Br2 → AlHBr2 + CH3C(CH2)CH3, which has the rate of its saddle. It's for single molecules, with no oligomer counted.", "ωB97M-V": 1.5, "PBE0-D3(BJ)": 2.2, "r²SCAN-D4": 3.1, "ωB97M(2)": 1.2, "CCSD(T)": 1.1}, {"member": "Al(CH3CH(CH2)CH3)Cl2", "note": "In ωB97M-V at 300 °C the fastest is Al(CH3CH(CH2)CH3)Cl2 → AlHCl2 + CH3C(CH2)CH3, which has the rate of its saddle. It's for single molecules, with no oligomer counted.", "ωB97M-V": 1.2, "PBE0-D3(BJ)": 1.8, "r²SCAN-D4": 2.9, "ωB97M(2)": 0.8, "CCSD(T)": 0.7}, {"member": "Al(CH3CH(CH2)CH3)F2", "note": "In ωB97M-V at 300 °C the fastest is Al(CH3CH(CH2)CH3)F2 → Al(CH3)F2 + CH3CHCH2, which has the rate of its saddle. It's for single molecules, with no oligomer counted. Its own record has doubts.", "ωB97M-V": -1.1, "PBE0-D3(BJ)": -0.6, "r²SCAN-D4": 1.2, "ωB97M(2)": -1.8, "CCSD(T)": -1.6}, {"member": "Al(CH3CH(CH2)CH3)I2", "note": "In ωB97M-V at 300 °C the fastest is Al(CH3CH(CH2)CH3)I2 → AlHI2 + CH3C(CH2)CH3, which has the rate of its saddle. It's for single molecules, with no oligomer counted.", "ωB97M-V": 2.1, "PBE0-D3(BJ)": 2.7, "r²SCAN-D4": 3.6, "ωB97M(2)": 1.7, "CCSD(T)": 1.6}], "agreement": {"margin": 0.5, "all methods": {"on_each_member's_sign": {"agree": 3, "disagree": 1}, "on_each_pair's_order": {"agree": 4, "disagree": 0, "too_close_to_tell": 2}}, "PBE0-D3(BJ) against ωB97M-V": {"on_each_member's_sign": {"agree": 4, "disagree": 0}, "on_each_pair's_order": {"agree": 4, "disagree": 0, "too_close_to_tell": 2}, "mean_difference": 0.6, "mean_absolute_difference_as_percent_of_the_mean_size": 40.7, "mean_absolute_difference_in_changes_between_members_as_percent_of_their_mean_size": 6.1}, "r²SCAN-D4 against ωB97M-V": {"on_each_member's_sign": {"agree": 3, "disagree": 1}, "on_each_pair's_order": {"agree": 4, "disagree": 0, "too_close_to_tell": 2}, "mean_difference": 1.77, "mean_absolute_difference_as_percent_of_the_mean_size": 120.3, "mean_absolute_difference_in_changes_between_members_as_percent_of_their_mean_size": 25.3}, "ωB97M(2) against ωB97M-V": {"on_each_member's_sign": {"agree": 4, "disagree": 0}, "on_each_pair's_order": {"agree": 4, "disagree": 0, "too_close_to_tell": 2}, "mean_difference": -0.45, "mean_absolute_difference_as_percent_of_the_mean_size": 30.5, "mean_absolute_difference_in_changes_between_members_as_percent_of_their_mean_size": 12.1}, "CCSD(T) against ωB97M-V": {"on_each_member's_sign": {"agree": 4, "disagree": 0}, "on_each_pair's_order": {"agree": 4, "disagree": 0, "too_close_to_tell": 2}, "mean_difference": -0.475, "mean_absolute_difference_as_percent_of_the_mean_size": 32.2, "mean_absolute_difference_in_changes_between_members_as_percent_of_their_mean_size": 3.0}}}]}